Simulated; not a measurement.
{"formula": "La2Cu3Al5", "space_group": "Ibam", "property": "optical response and colour of a metal", "method": {"name": "r²SCAN", "program": "dft", "known_error": "In our tests on 21 metals, its reflectance near 633 nm missed the measured one by 4 percentage points in the median, but by 19 to 28 in copper, TiN and AuAl₂, and in an earlier test by 38 in VN."}, "notes": ["The spectrum is that of independent particles, without local fields or spin–orbit coupling. The free electrons' damping isn't calculated, but taken as 0.1 eV. The transitions between bands are smeared by 0.1 eV, and their lifetimes, which would smooth peaks and dips, are left out.", "A reflectance is a flat surface's at normal incidence, and the colour is that of its mirror reflection in daylight. They and ε are means over polarisations. The film is free-standing and has that mean ε, and the sunlight is AM1.5G. The sphere is far smaller than the wavelength, and a value for a range is a mean over photon energy. The dip is the lowest clear local minimum from 390 to 750 nm, and its place is only rough.", "r²SCAN puts the filled d bands of Cu too high, so any transitions from them begin too low, in a true metal by some tenths of an eV. r²SCAN misplaces the f levels of La, so the transitions from or to them are unreliable.", "The lowest plasmon is taken as the first energy at which ε₁ rises through zero with an ε₂ under 2, or under 5 if that zero is sharp. The strongest peak of energy loss can lie far higher. Over 8 eV ε₁ often grazes zero, so the plasmon can be many eV wide, and another zero could have counted. Its energy hasn't been tested against measurement."], "values": {"unscreened_plasma_energy_of_free_electrons_eV": 4.05, "least_unscreened_plasma_energy_over_polarisations_eV": 3.91, "polarisation_of_plasmon_and_onset": "none, as they are those of the mean ε", "lowest_plasmon_eV": 13.27, "interband_onset_eV": null, "reflectance_percent": {"450 nm": 55, "550 nm": 51, "633 nm": 51, "650 nm": 50}, "permittivity_at_633_nm": {"ε1": 1.6, "ε2": 18}, "dip_in_reflectance": {"wavelength_nm": 740, "reflectance_percent": 49}, "interband_ε2": {"0.5 eV": 59, "0.75 eV": 32, "1 eV": 24, "1.25 eV": 19, "1.5 eV": 15, "2 eV": 18, "3 eV": 13, "5 eV": 9.2}, "colour_CIELAB": {"L*": 77, "a*": 2, "b*": -3, "C*": 4}, "sunlight_absorbed_by_an_opaque_piece_percent": 41, "daylight_through_a_10_nm_film_percent": 25, "width_of_hyperbolic_range_eV": 0.0, "absorption_of_a_small_sphere_in_water_um2_per_um3": {"400 to 700 nm": 15, "700 to 1350 nm": 7.4}, "mean_interband_ε2_from_800_to_2500_nm": 27}, "structure": {"cell": {"a": 10.473, "b": 12.108, "c": 6.057}, "sites": [["La", "8j", 0.2508, 0.3719, 0], ["Cu", "4a", 0, 0, 0.25], ["Cu", "8j", 0.1288, 0.6231, 0], ["Al", "4b", 0.5, 0, 0.25], ["Al", "8g", 0, 0.2571, 0.25], ["Al", "8j", 0.1338, 0.1149, 0]], "relaxed_in": "r²SCAN", "starting_structure": "a calculated one from the Alexandria database"}, "ground_state": {"method": "r²SCAN", "program": "dft", "energy_above_hull_meV_per_atom": 20, "magnetic_order": "none"}, "notes_on_the_results": {"notes": ["The free electrons' plasma energy is 4.05 eV (3.9 along a, 4.3 along b and 3.9 along c). The mean ε₁ first rises through zero at 1.62 eV, but with an ε₂ of 16 that is too damped to count as a plasmon. The lowest zero that is sharp, or has little loss, is the plasmon at 13.27 eV.", "The mean ε₂ of the transitions between bands is already over 1 at 0.3 eV, the lowest energy that is looked at, so no onset is given. A clear window, in which it stays under 1 just above the plasmon, is looked for only where the plasmon lies under 5 eV.", "At 633 nm, depending on the polarisation, it reflects 49% along a, 52% along b and 52% along c, a contrast of 3 points.", "The absorption of a small sphere of it in water has no strong, clear peak between 0.5 and 5 eV, but rises to 58 μm² per μm³ by 5 eV. The sphere's plasmon needs ε₁ near −3.5 and a small ε₂.", "From 2.07 eV to 2.81 eV, ε₁ is negative for one polarisation and positive for another, and that is the widest of several such stretches. But to count as hyperbolic it has to be larger in size than ε₂ in both, and no such range is 0.05 eV wide. Within that stretch it comes nearest at 2.61 eV, where ε is 2.2 + 16i along a, −1.9 + 19i along b and −2.5 + 18i along c."]}, "run_times": {"this_property": ["r²SCAN single point with independent-particle optics (20 atoms, 192 k-points, 96-point k-mesh for the optics, 255 bands, k·p interpolation between the k-points): 94 s on 16 vCPUs (AMD EPYC)."]}}